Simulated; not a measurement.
{"formula": "Ba2EuI6", "space_group": "P-62m", "property": "Bader charges", "method": {"name": "r²SCAN+rVV10, with Bader's analysis of the density", "program": "our DFT code", "known_error": "In our tests on over 100 crystals, our DFT code's and VASP's mean charges of an element differed by 0.01 e in the median, and by about 0.3 e at most, in perchlorates, where our DFT code's match a calculation with all the electrons."}, "notes": ["A Bader charge is not an oxidation state: in a salt it's usually smaller, and in an alloy it also counts how the atoms share the space.", "Our own script averages the atoms' charges, and gives any maximum of the density on a bond between two like atoms of a non-metal or metalloid to those atoms.", "The values leave out spin–orbit coupling.", "The remaining notes are on the crystal's structure and ground state.", "r²SCAN can make the volume of a compound of divalent Eu 5% too small.", "r²SCAN puts europium's filled 4f states too high, so the real gap may be much wider than r²SCAN's.", "With spin–orbit coupling a gap in r²SCAN+rVV10 is usually too narrow, so it needn't be nearer the real one than the gap without.", "r²SCAN+rVV10 can choose the wrong magnetic order, or give one to a crystal that really has none."], "caution": "The crystal's structure or ground state is in some doubt; see the notes after the results.", "structure": {"cell": {"a": 9.116, "c": 4.914}, "sites": [["Ba", "2c", "1/3", "2/3", 0], ["Eu", "1b", 0, 0, 0.5], ["I", "3f", 0.2491, 0, 0], ["I", "3g", 0.5947, 0, 0.5]], "relaxed_in": "r²SCAN+rVV10", "starting_structure": "a calculated one from the Alexandria database"}, "values": {"mean_charges_e": {"Ba": 1.51, "Eu": 1.5, "I": -0.75}, "mean_basin_volumes_Å3": {"Ba": 28.6, "Eu": 22.1, "I": 45.7}}, "ground_state": {"method": "r²SCAN+rVV10", "program": "our DFT code", "energy_above_hull_meV_per_atom": 0, "magnetic_order": "ferromagnetic", "kind_of_order_is_decided_in_this_method": false}, "notes_on_the_results": {"notes": ["The remaining notes are on the crystal's structure and ground state.", "Learned potentials relaxed some other structures of this formula and put them higher, and DFT didn't calculate them, so one may still be lower.", "The magnetic order is undecided, since the lowest states are too close to rank with confidence."]}, "run_times": {"this_property": ["Our DFT code, r²SCAN+rVV10 single point with Bader charges (9 atoms, 128 k-points, spin-polarised): 2.7 min on 4 vCPUs (Intel Xeon)."]}}